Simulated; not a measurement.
{"formula": "ScNbNi2Sn2", "space_group": "R3m", "property": "piezoelectric response", "method": {"name": "r²SCAN, from the Berry phases and stresses of strained cells, the Born charges and the vibrations at Γ, at 0 K", "program": "dft", "known_error": "In our tests of r²SCAN on three crystals like wurtzite, d₃₃ was 2 to 20% from the measured one, and a soft crystal's coefficients, or those whose electrons' and atoms' parts largely cancel, can be much further off."}, "notes": ["The coefficients are the independent ones of one domain, in Voigt's notation, with x along a and y in the plane of a and b. e is for a held strain, and d for a free crystal. Both change sign in the inverted crystal.", "The values leave out spin–orbit coupling.", "The remaining notes are on the crystal's structure and ground state.", "In an intermetallic compound, boride, carbide or silicide of a transition metal, the gap in r²SCAN can be too wide as well as too narrow."], "structure": {"cell": {"a": 4.255, "c": 20.932}, "sites": [["Sc", "3a", 0, 0, 0], ["Nb", "3a", 0, 0, 0.4976], ["Ni", "3a", 0, 0, 0.3787], ["Ni", "3a", 0, 0, 0.8703], ["Sn", "3a", 0, 0, 0.2492], ["Sn", "3a", 0, 0, 0.7491]], "relaxed_in": "r²SCAN", "starting_structure": "a calculated one from the Materials Project"}, "values": {"largest_longitudinal_e_C_per_m2": 0.43, "largest_longitudinal_d_pC_per_N": 2.9, "largest_shear_d_pC_per_N": 5.3, "size_of_hydrostatic_d_pC_per_N": 0.7, "largest_longitudinal_g_mV_m_per_N": 12.0, "largest_thickness_coupling_k2_percent": 0.3, "largest_shear_thickness_coupling_k2_percent": 0.8, "largest_clamped_film_e31f_C_per_m2": 0.47, "largest_harvesting_figure_GPa": 0.9, "e_C_per_m2": {"e15": -0.19, "e22": -0.33, "e31": -0.14, "e33": 0.02}, "d_pC_per_N": {"d15": -2.7, "d22": -2.3, "d31": -0.6, "d33": 0.5}, "elastic_constants_GPa": {"C11": 232, "C12": 79.1, "C13": 79.6, "C33": 220, "C44": 82.3, "C14": 6.7}}, "ground_state": {"method": "r²SCAN", "program": "dft", "energy_above_hull_meV_per_atom": 0, "magnetic_order": "none"}, "notes_on_the_results": {"notes": ["The longitudinal e is largest in size along (x, y, z) = (0.00, 0.94, 0.35), at −0.43 C/m². Of that, −0.13 comes from the electrons with the atoms held, and −0.30 from the atoms' shifts, to which the vibration at 221 cm⁻¹ (42% Sn, 32% Ni and 26% Sc, by kinetic energy) gives −0.20.", "A plate's most nearly longitudinal thickness vibration has a coupling k² of up to 0.3%, with the plate's normal along (x, y, z) = (0.00, 0.93, 0.36). Along it, the static permittivity with the cell held is 26.9, and the stiffness against stretching is 227 GPa. A shear thickness vibration's k² is up to 0.8%, with the normal along a. Its motion is along (x, y, z) = (0.00, 0.83, −0.55), with an e of 0.38 C/m² in size and a stiffness at zero field of 72.1 GPa. The static permittivity along that normal is 27.1.", "In a film that its substrate holds in the plane, the transverse coefficient e₃₁,f, which is the charge on its faces for a stretch in the plane, is up to 0.47 C/m² in size, with the film's normal along (x, y, z) = (0.00, 1.00, 0.03). With that normal, e₃₁,f is +0.47 C/m² for a stretch along (x, y, z) = (1.00, 0.00, 0.00), against +0.14 for one across that. Of the +0.47, +0.17 comes from the electrons with the atoms held, and +0.30 from the atoms' shifts, to which the vibration at 221 cm⁻¹ (42% Sn, 32% Ni and 26% Sc, by kinetic energy) gives +0.24. The harvesting figure e₃₁,f²/ε is up to 0.90 GPa, with the normal along (x, y, z) = (0.00, 1.00, 0.03), where the film's relative permittivity is 27.2.", "In size, the largest longitudinal d is 2.9 pC/N, along (x, y, z) = (0.00, 0.95, 0.33). The largest voltage coefficient g of a plate with electrodes on its faces, which is d over the free crystal's permittivity, both along its normal, is 12.0 mV m/N, along (x, y, z) = (0.00, 0.94, 0.33). The largest shear coefficient of any cut is 5.3 pC/N in size, with the field along a, and the shear in a plane that contains the field. The hydrostatic coefficient, which is the polarisation that an equal pressure on all sides gives, is 0.7 pC/N in size. For a field along the polar axis, in whichever sense gives the larger result, the least of the three principal strain coefficients is −0.5 pC/N. That is no further from zero than its error of 0.8 pC/N, so its sign isn't settled."]}, "run_times": {"this_property": ["r²SCAN DFPT Γ-point phonons, permittivity and Born charges with their ground state (6 atoms, 242 k-points, further k-points of its own for the field's response): 30 s on 16 vCPUs (AMD EPYC).", "r²SCAN single point with Berry-phase polarisation, 5 runs (6 atoms, 8×8×8 k-mesh): 17 to 36 s each on 4 vCPUs (AMD EPYC), summing to 2.6 min.", "Together these used 18 vCPU-minutes."]}}